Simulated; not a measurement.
{"formula": "Pd3Au3Al", "space_group": "Cmmm", "property": "orbital make-up of the electronic states", "method": {"name": "r²SCAN, with Löwdin's projections of the states", "program": "our DFT code", "known_error": "In our tests on 61 crystals, our DFT code and VASP agreed within 0.05 eV on a centre and 1 point on a share nine times in ten, but another choice of orbitals often changes a share by 10 to 60% of itself, and typically moves a centre by 0.1 eV, or by 0.3 for an early metal's d and 0.7 for a metal's p."}, "notes": ["Our DFT code projects the states on free atoms' orbitals, made orthogonal by Löwdin's method, and our own script averages over energy, so counts and shares are approximate.", "A shell's centre is the mean energy of the middle 80% of its filled states, over all its element's atoms, and its marks are the means around their 10% and 90% points. Its count includes its share of the bonds, so a formally empty shell has one too.", "Energies are from the Fermi level, and states are counted down to −12 eV, or −17 for Al 3p. A shell may have gaps between its marks, so its centre is a mean and needn't be a level. Weight in a distant band can pull a mark far out, and the centre too.", "Densities of states are of both spins, and are converged to about 5%, except beside narrow peaks and in dips. Those at the Fermi level are averaged over about 0.1 eV, so beside a steep edge they take in its tail.", "The rest of the states lies in shells that aren't named, such as most elements' outer s, or in no orbital, as between the atoms. Most metals' empty p shells aren't projected on, so their neighbours' counts and shares take in part of that weight.", "These states are calculated without spin–orbit coupling, which would split Au 5d."], "values": {"filled_shells": {"Pd 4d": {"electrons_per_atom": 9.4, "centre_eV": -2.83, "lower_mark_eV": -5.3, "upper_mark_eV": -1.2}, "Au 5d": {"electrons_per_atom": 9.7, "centre_eV": -4.06, "lower_mark_eV": -5.7, "upper_mark_eV": -1.8}, "Al 3p": {"electrons_per_atom": 2.0, "centre_eV": -4.12, "lower_mark_eV": -6.6, "upper_mark_eV": -0.9}}, "states_at_the_fermi_level_per_eV_per_atom": 0.27, "mean_states_per_eV_per_atom_in_ranges_from_the_fermi_level": {"−1.5 to 0 eV": 0.76, "−0.3 to 0 eV": 0.28, "0 to 0.3 eV": 0.32, "0 to 1.5 eV": 0.28}, "shares_at_the_fermi_level_percent": {"Pd 4d": 30, "Al 3p": 17, "Au 5d": 14, "the rest": 38}, "states_at_the_fermi_level_per_eV_per_atom_of_its_element": {"Pd 4d": 0.19, "Au 5d": 0.09, "Al 3p": 0.33}}, "structure": {"cell": {"a": 7.878, "b": 8.562, "c": 6.95}, "sites": [["Pd", "4k", 0, 0, 0.2873], ["Pd", "8m", 0.25, 0.25, 0.2726], ["Au", "4g", 0.2618, 0, 0], ["Au", "4h", 0.3179, 0, 0.5], ["Au", "4i", 0, 0.2519, 0], ["Al", "4j", 0, 0.2394, 0.5]], "relaxed_in": "r²SCAN", "starting_structure": "a calculated one from the Alexandria database"}, "ground_state": {"method": "r²SCAN", "program": "our DFT code", "energy_above_hull_meV_per_atom": 92, "magnetic_order": "none"}, "notes_on_the_results": {"notes": ["Within 1.5 eV of the Fermi level the density of states, per eV and atom and averaged over about 0.1 eV, is highest (1.81) at the lower end of that range. Within 1.5 eV of the Fermi level it is lowest (0.23) at +1.20 eV."]}, "run_times": {"this_property": ["Our DFT code, r²SCAN single point with density of states (14 atoms, 180 k-points, 1,440-point k-mesh for the density of states): 56 s on 16 vCPUs (Intel Xeon)."]}}